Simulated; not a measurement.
{"defect": "a vacancy of Si", "passivant": "4 H", "place": "2.3 Å into the 4H-SiC from interface 1, 4H-SiC(11-20) under SiO₂", "stack": "SiO₂ on 4H-SiC(11-20)", "series": ["H at one Si vacancy (at Si139, a vacancy of Si) in a stack of SiO₂ on 4H-SiC(11-20), by the number of passivating atoms"], "model": "The clean cell has 247 atoms and is 10.7 × 10.1 Å in the plane. It repeats 15 Å of 4H-SiC and 11 Å of amorphous SiO₂, with no vacuum. In the plane the 4H-SiC has r²SCAN's lattice constant (a = 3.078 Å). The film is one small, fully bonded network of about 2.2 g/cm³, which stands in for the glass. Interface 1 has seven Si–O, four C–Si and three C–O bonds to the film. Interface 2 has seven Si–O, five C–Si and two C–O bonds to the film. The cell is one of 48 networks that were annealed by switching bonds under a model of springs, with four H atoms on chosen sorts of site. The learned potential PET-MAD relaxed the lowest, and r²SCAN chose among eight for a low energy, a clean gap, a small field in the channel and a usual density. The cell was aged until 47 anneals and pushes with PET-MAD proposed nothing that r²SCAN put 0.01 eV lower. r²SCAN then relaxed its atoms and its period. A real interface has many local structures, and this is only one.", "method": "Plane-wave PAW DFT in our DFT code, with waves that fade out about a cutoff of 510 eV and end at 561, the one k-point (¼, ¼, ¼) and 0.01 eV of Gaussian smearing. The meta-GGA r²SCAN and the screened hybrid HSE06 each relaxed all the atoms, at a fixed lattice. The learned potential PET-MAD, which knows no charge, relaxed 84 starts of the bare defect and 62 with the passivant, and proposed their forms. Rough neutral single points, and then the relaxed states' orbitals, suggested which charges could be stable with the Fermi level between about -0.2 and 3.4 eV on HSE06's scale below. No charge past ±4 was tried, nor past ±2 in a cell that differs from the clean one only by an O atom or an added H. r²SCAN relaxed the likeliest forms, and any that were built by rule, with the charge +4, +2, +1, 0, −1, −2, −3 or −4 when bare and +2, +1 or 0 with the passivant. In each charge that the bare defect or the passivated one held, it also relaxed any new form among the lowest two that another learned potential found from those forms and 32 or more distortions. For the bare and the passivated defect that search had two rounds, whose starts and forms are counted together, repeats included. The second had more and other distortions, and handed up to twice as many forms to r²SCAN. HSE06 relaxed the lowest of them, and further starts. Each charge's lowest state was then solved again with a free spin and a search for lower electronic states. A charge counts only if it stays at the defect, and its periodic images are removed by this study's own solution of Komsa and Pasquarello's model for layered dielectrics. The single points are only of the charges that HSE06 holds. So small a cell can't show a shallow level. A layer's band edges are calculated apart, in the same functional on a k-mesh, and lined up by the potential at its inner atoms. They are the bulk material's, and lack a thin layer's confinement, though a monolayer's are those of the lone sheet. A crystal's have r²SCAN's shift from spin–orbit coupling, which nothing else has, and a glass's lie in the tails of its bands. No energy has vibrations or temperature.", "known_errors": "Against 10 measured activation energies of H₂'s reaction with dangling bonds and of the H's loss, with zero-point terms, HSE06 was 0.35 eV off on average (16% of their size). That missed our marks, but beat predicting no change between like cases. The others' mean misses were: HISS 0.36 eV (17%), r²SCAN 0.39 eV (18%). At the Si and Ge of a channel, its barriers counted from H₂ in the gas were on average 0.33 eV too low (21%), and its energies to free an H atom 0.48 eV too high (18%). Some of the measured barriers count from H₂ dissolved in the oxide, which could move that first error by 0.1 eV (6%) either way. Those are all in Si, SiGe, SiC or SiO₂, and no other material's, passivant's or step's energy was checked. r²SCAN's anharmonic X–H stretches were on average 2.6% from 12 measured ones, some of them on free surfaces. That failed our check, as it did no better between like cases than predicting no change. Against 10 measured levels of dangling bonds at Si and SiC under SiO₂, HSE06 was 0.58 eV off on average (28% of the gap). That failed our check, as it did no better between like cases than predicting no change. On Si its +1/0 levels were on average 0.31 eV too low (28%), and its 0/−1 levels 0.13 eV too high (12%). On SiC those of a C adatom over a second-layer C, which may not be the measured centre, were 2.01 eV too high (62%). On the hollow site, which was tried afterwards, its +1/0 level was 0.43 eV too low (13%), and its 0/−1 level 0.92 eV too high (28%). Against 46 measured levels of main-group defects in bulk crystals, placed in the middle of such stacks' channels, HSE06 gave a value for 43, and was 0.13 eV off on average (7% of the gap). That missed our marks, but beat predicting no change between like cases. Against 24 measured levels of transition metals placed likewise, HSE06 was 0.18 eV off on average (13% of the gap). That passed our check. Against 9 measured levels in insulators, which are less surely assigned, HSE06 gave a value for 7, and was 0.54 eV off on average (8% of the insulator's calculated gap), mostly too low. That missed our marks, but beat predicting no change between like cases. Against 36 measured valence offsets at insulators, HSE06 was 0.73 eV off on average (36% of their size), mostly too low. That missed our marks, but beat predicting no change between like cases. HSE06's isotropic hyperfine couplings were a median of 22% from 9 measured ones. That missed our marks, but beat predicting no change between like cases. A 4×4 k-mesh moved r²SCAN's formation energies of seven defects by up to 0.03 eV (about 1%) in a stack on Si that is 12 Å wide, and a Si vacancy's by 0.18 eV (about 5%) in one of 11 Å. The search for forms had one round unless the method says two, and it can miss a lower one, above all in a glass. After one round, a harder search put some charge over 0.1 eV lower in r²SCAN in 18 of 70 random defects, by 0.55 eV on average (19% of those formation energies) and up to 1.3. After two, a third round did so in 8 of 50 others, by 0.47 eV on average (23% of those formation energies) and up to 1.0. A state with fewer than two unpaired electrons had our DFT code's light search for lower electronic states, and its standard one lowered none of 180 such states. In 139 defects, VASP's r²SCAN levels on the same structures differed by 0.02 eV on average (0.8% of the first layer's HSE06 gap). In 73 cases drawn at random, a wider search from another seed found a passivated form over 0.1 eV lower in r²SCAN for 21, by up to 3.44 eV (74% of its binding energy). In 69 cases, VASP's r²SCAN binding energy on the same structures differed by 0.03 eV on average (0.5%).", "notes": ["The lone interstitial: In HSE06's charge +1 it brings the new bonds Si85–H248 and C104–H248. In HSE06's charge −1 it brings the new bonds Si89–H248, Si101–H248, Si103–H248 and Si121–H248.", "Bare: In HSE06's charge +2, +1, 0 and −1 a neighbouring C has moved into the vacant site and left its own, which makes another defect. So a level between such a charge and another joins two different defects.", "Bare: In charge −1 the atoms ended in different forms in HSE06 and r²SCAN, so part of their difference is one of structure.", "Bare: In HSE06's charge +2 and +1 the defect's rebonding has left Si145 short of a bond, about 4 Å away and 0.3 Å into the 4H-SiC from interface 1, 4H-SiC(11-20) under SiO₂. A carrier on such an atom counts as staying at the defect, but the place given and the model of the images don't follow it there. ", "Bare: HSE06's charge 0 has opposed spins, and is a broken-symmetry state.", "Bare: In r²SCAN charge −1 has another spin than in HSE06.", "With the passivant: Other charges were tried only in r²SCAN, which gave none that HSE06 took up. This cell can't show a shallow level.", "The interstitial H that some binding energies count from isn't at the named place in every charge. In HSE06 its charge −1 lies 5.3 Å into the 4H-SiC."], "conventions": "Edges, levels and orbitals count from each functional's own valence edge of 4H-SiC, where that layer comes nearest to the bare defect, though a lone interstitial inside that layer counts from the edge at its own place. A built-in field makes that edge vary with depth, which moves any energy that changes the charge. A binding energy is what it takes to remove the passivant, and a reaction energy is negative where passivation gives energy off. An energy at an edge or at mid-gap has the Fermi level there in 4H-SiC, and each defect in its lowest held charge. Atoms keep their numbers in the clean stack, added ones follow those, and z runs across the layers. Each near atom is at its periodic image nearest the defect, so a bond may cross the cell's edge. An IAO charge is an atom's charge in our DFT code's intrinsic atomic orbitals.", "band_edges_eV": {"HSE06": {"4H-SiC": {"valence": 0.0, "conduction": 3.13}, "amorphous SiO₂": {"valence": -2.4, "conduction": 5.07}}, "HISS": {"4H-SiC": {"valence": 0.0, "conduction": 3.67}, "amorphous SiO₂": {"valence": -2.72, "conduction": 5.82}}, "TASK": {"4H-SiC": {"valence": 0.0, "conduction": 2.96}, "amorphous SiO₂": {"valence": -2.22, "conduction": 6.28}}, "r²SCAN": {"4H-SiC": {"valence": 0.0, "conduction": 2.6}, "amorphous SiO₂": {"valence": -1.99, "conduction": 4.37}}, "G₀W₀ from HSE06, in the bulk crystal, on HSE06's scale, with no like correction to the defect's levels": {"known_error": "G₀W₀'s edges aren't shown to be better than the hybrids'. It has no vertex terms or vibrations, its gap of Si is 1.41 eV, or 26% over the 1.12 measured at room temperature, and a start from r²SCAN made seven crystals' gaps 6 to 15% narrower.", "4H-SiC": {"valence": -0.68, "conduction": 3.01}}}, "binding_energy_eV": {"against 4 free H atoms": {"with both in charge 0": {"HSE06": 14.74, "HISS": 15.31, "r²SCAN": 15.05}, "at the valence edge": {"HSE06": 11.77, "HISS": 11.88, "r²SCAN": 12.82}, "at mid-gap": {"HSE06": 14.44, "HISS": 14.98, "r²SCAN": 14.86}, "at the conduction edge": {"HSE06": 13.81, "HISS": 13.81, "r²SCAN": 13.89}}, "against 4 separate atoms of interstitial H, as found at one place 6.8 Å into the 4H-SiC": {"at the valence edge, where HSE06 gives that the charge +1": {"HSE06": 5.08, "r²SCAN": 7.6}, "at mid-gap, where HSE06 gives that the charge +1": {"HSE06": 14.02, "r²SCAN": 14.85}, "at the conduction edge, where HSE06 gives that the charge −1": {"HSE06": 9.13, "r²SCAN": 9.45}}}, "reaction_energy_at_mid-gap_eV": {"exchanging atoms with H₂ molecules": {"HSE06": -5.38, "HISS": -5.93, "r²SCAN": -5.53}}, "effect on the gap of 4H-SiC": {"bare, it has a deep level in the gap; with the passivant, it is neutral across the gap": ["HSE06", "HISS", "r²SCAN"]}, "lowest_held_charges_as_the_Fermi_level_rises_through_that_gap": {"bare": {"HSE06": ["+2", "+1", "0", "−1", "−2", "−3"], "HISS": ["+2", "+1", "0", "−1", "−2", "−3"], "TASK": ["+2", "+1", "0", "−2", "−3"], "r²SCAN": ["+2", "+1", "0", "−1", "−2"]}, "passivated": {"HSE06": ["0"], "HISS": ["0"], "r²SCAN": ["0"]}}, "charge_transition_levels_eV": {"bare": {"+2/+1": {"HSE06": 1.1, "HISS": 1.26, "TASK": 0.84, "r²SCAN": 0.74}, "+1/0": {"HSE06": 1.86, "HISS": 2.17, "TASK": 1.69, "r²SCAN": 1.49}, "0/−1": {"HSE06": 2.46, "HISS": 2.89, "TASK": 2.21, "r²SCAN": 1.82}, "−1/−2": {"HSE06": 2.92, "HISS": 3.02, "TASK": 1.37, "r²SCAN": 2.23}, "−2/−3": {"HSE06": 3.1, "HISS": 3.61, "TASK": 2.78, "r²SCAN": 2.7}}, "passivated": "No deep level was found."}, "agreement_of_the_functionals": {"spread_of_the_binding_energy_at_mid-gap": "0.54 eV, or 4% of HSE06's binding energy", "all_give_the_reaction_with_the_elements_one_sign": true, "all_give_one_effect_on_the_gap": true}, "bare_at_mid-gap_in_HSE06": [{"charge": "+1", "net_spin_moment_mu_B": 1, "atoms": [{"atom": "C158", "bonds_angstrom": {"C130": 1.533, "Si185": 1.869, "Si157": 1.907, "Si151": 1.915}, "bond_angles_degrees": [101.7, 105.9, 105.9, 108.4, 113.8, 119.7], "iao_charge": -0.85, "iao_charge_in_the_clean_stack": -1.15}, {"atom": "C140", "bonds_angstrom": {"C130": 1.566, "Si159": 1.9, "Si127": 1.913, "Si133": 1.967}, "bond_angles_degrees": [103.5, 105.5, 105.9, 105.9, 109.0, 125.5], "iao_charge": -0.77, "iao_charge_in_the_clean_stack": -1.09}, {"atom": "C126", "bonds_angstrom": {"C130": 1.55, "Si119": 1.901, "Si107": 1.908, "Si125": 1.946}, "bond_angles_degrees": [101.1, 104.0, 105.2, 106.9, 117.3, 121.0], "iao_charge": -0.76, "iao_charge_in_the_clean_stack": -1.06}, {"atom": "C130", "bonds_angstrom": {"C158": 1.533, "C126": 1.55, "C140": 1.566}, "bond_angles_degrees": [117.0, 117.2, 122.9], "iao_charge": -0.04, "iao_charge_in_the_clean_stack": -1.07}, {"atom": "Si113", "bonds_angstrom": {"C118": 1.875, "C98": 1.875, "C114": 1.932}, "bond_angles_degrees": [105.9, 106.9, 110.8], "iao_charge": 0.72, "iao_charge_in_the_clean_stack": 1.05}, {"atom": "Si129", "bonds_angstrom": {"C136": 1.845, "C116": 1.886, "C148": 1.961}, "bond_angles_degrees": [103.7, 106.8, 109.9], "iao_charge": 0.75, "iao_charge_in_the_clean_stack": 1.04}, {"atom": "Si145", "bonds_angstrom": {"O242": 1.57, "C146": 1.799, "C150": 1.82}, "bond_angles_degrees": [109.5, 125.2, 125.2], "iao_charge": 1.39, "iao_charge_in_the_clean_stack": 1.3}], "distances_across_the_defect_angstrom": {"C158–C130": 1.53, "C126–C130": 1.55, "C140–C130": 1.57, "C158–C126": 2.63, "C158–C140": 2.64, "C140–C126": 2.74}, "new_bonds_angstrom": {"C126–C130": 1.55, "C130–C140": 1.57, "C130–C158": 1.53}, "broken_bonds_angstrom": {"Si113–C130": 3.4, "Si129–C130": 3.45, "C130–Si145": 4.0}, "largest_move_of_a_host_atom_angstrom": {"within 5 Å": 2.39, "beyond": 0.15}, "hirshfeld_spins": {"C130": 0.47}, "hyperfine_couplings_MHz": [{"atom": "C130", "isotope": "C-13", "isotropic": 120.0, "principal_values": [56.7, 56.9, 246.4]}, {"atom": "Si151", "isotope": "Si-29", "isotropic": -91.0, "principal_values": [-102.4, -85.8, -84.9]}, {"atom": "Si119", "isotope": "Si-29", "isotropic": -85.3, "principal_values": [-94.7, -81.4, -79.7]}, {"atom": "C140", "isotope": "C-13", "isotropic": -25.2, "principal_values": [-27.1, -25.2, -23.3]}], "localised_orbitals": [{"eV": 0.9, "spin": "up", "filling": 1.0, "share_on_the_near_atoms": 0.78, "largest_shares": {"C130": 0.35, "C126": 0.07, "C158": 0.06}}, {"eV": 2.88, "spin": "down", "filling": 0.0, "share_on_the_near_atoms": 0.69, "largest_shares": {"C130": 0.31, "Si151": 0.05}}], "included_correction_for_periodic_images_eV": 0.09}], "passivated_in_HSE06": [{"charge": "0", "net_spin_moment_mu_B": 0, "atoms": [{"atom": "H248", "bonds_angstrom": {"C158": 1.078}, "iao_charge": 0.15}, {"atom": "H249", "bonds_angstrom": {"C140": 1.076}, "iao_charge": 0.14}, {"atom": "H250", "bonds_angstrom": {"C126": 1.078}, "iao_charge": 0.15}, {"atom": "H251", "bonds_angstrom": {"C130": 1.079}, "iao_charge": 0.15}, {"atom": "C158", "bonds_angstrom": {"H248": 1.078, "Si151": 1.858, "Si185": 1.863, "Si157": 1.865}, "bond_angles_degrees": [96.8, 105.3, 108.4, 112.9, 114.5, 116.5], "iao_charge": -1.07, "iao_charge_in_the_clean_stack": -1.15}, {"atom": "C140", "bonds_angstrom": {"H249": 1.076, "Si159": 1.866, "Si133": 1.872, "Si127": 1.878}, "bond_angles_degrees": [102.5, 105.6, 106.5, 112.3, 113.7, 114.9], "iao_charge": -1.0, "iao_charge_in_the_clean_stack": -1.09}, {"atom": "C126", "bonds_angstrom": {"H250": 1.078, "Si107": 1.858, "Si119": 1.862, "Si125": 1.864}, "bond_angles_degrees": [101.3, 103.9, 110.1, 112.8, 113.3, 114.3], "iao_charge": -0.98, "iao_charge_in_the_clean_stack": -1.06}, {"atom": "C130", "bonds_angstrom": {"H251": 1.079, "Si113": 1.864, "Si129": 1.881, "Si145": 1.892}, "bond_angles_degrees": [101.0, 103.9, 107.3, 112.2, 114.2, 116.6], "iao_charge": -1.0, "iao_charge_in_the_clean_stack": -1.07}], "distances_across_the_defect_angstrom": {"C158–C126": 3.29, "C158–C140": 3.32, "C140–C130": 3.34, "C158–C130": 3.35, "C140–C126": 3.4, "C126–C130": 3.45}, "new_bonds_angstrom": {"C126–H250": 1.08, "C130–H251": 1.08, "C140–H249": 1.08, "C158–H248": 1.08}, "largest_move_of_a_host_atom_angstrom": {"within 5 Å": 0.18, "beyond": 0.09}, "included_correction_for_periodic_images_eV": 0.0, "near_atoms_angstrom": {"H249": [0.03, 0.98, -0.02], "H248": [-0.66, -0.31, 0.67], "H250": [-0.37, -0.39, -0.83], "H251": [0.98, -0.28, 0.18], "C158": [-0.99, -0.67, 1.63], "C140": [0.03, 2.05, 0.03], "C126": [-0.97, -0.72, -1.66], "C130": [1.99, -0.65, 0.1], "Si185": [0.09, 0.09, 2.94], "Si113": [2.69, -0.01, -1.51], "Si129": [1.78, -2.52, 0.09], "Si157": [-0.96, -2.53, 1.5], "Si127": [-0.88, 2.54, -1.54], "Si119": [-2.69, -0.02, -1.53], "Si107": [-0.01, -0.02, -3.1], "Si159": [-0.91, 2.51, 1.57], "Si151": [-2.69, 0.08, 1.57], "Si133": [1.84, 2.55, 0.04], "Si125": [-0.94, -2.57, -1.54], "Si145": [2.79, 0.1, 1.64], "O242": [1.69, -0.16, 2.81], "O230": [-0.22, 1.7, 2.86], "C98": [1.76, -0.65, -3.03], "C116": [0.85, -3.14, -1.47], "C138": [-3.54, -0.65, 0.05]}}], "hydrogen's_vibrations_in_r²SCAN": {"charge": "0", "stretches_with_only_that_bond's_atoms_moving_per_cm": [{"bond": "C130–H251", "length_angstrom": 1.078, "with_H": {"harmonic": 3222, "anharmonic_fundamental": 3111}, "with_D": {"harmonic": 2365, "anharmonic_fundamental": 2305}}], "harmonic_modes_of_its_H_with_all_other_atoms_held_per_cm": [695, 726, 752, 883, 947, 953, 968, 976, 3105, 3110, 3122, 3193], "their_zero_point_energy_eV": {"H": 1.204, "D": 0.852}}, "higher_forms_with_the_passivant": {"charge 0": {"r²SCAN": [{"eV_higher": 1.29, "net_spin_moment_mu_B": 0, "new_bonds_angstrom": {"C126–H250": 1.08, "C130–H251": 1.09, "C140–H249": 1.08, "C158–H248": 1.08}}]}}, "charges_tried_and_not_held_with_the_passivant": {"r²SCAN": {"+2": "a hole lay in the stack's own filled states, wholly or in part", "+1": "a hole lay in the stack's own filled states, wholly or in part"}}, "run_times": ["r²SCAN relaxation in our DFT code, 62 runs (246 to 248 atoms): 31 to 352 s each on 16 vCPUs (AMD EPYC, Intel Xeon).", "search of the defect's forms with the learned potential PET-MAD, 6 runs (246 to 250 atoms): 342 to 766 s each on 16 vCPUs (AMD EPYC, Intel Xeon).", "r²SCAN single point with a search for lower states in our DFT code, 12 runs (246 to 248 atoms): 78 to 534 s each on 16 vCPUs (AMD EPYC).", "r²SCAN rough single points on the proposed forms in our DFT code, 17 runs (246 to 250 atoms): 19 to 145 s each on 16 vCPUs (AMD EPYC, Intel Xeon).", "relaxations with a learned potential, and not DFT, 22 runs (246 to 250 atoms): 4 to 15 s each on one shared H100.", "HSE06 relaxation in our DFT code (247 atoms): 183 s on 16 vCPUs (AMD EPYC).", "HSE06 single point with a search for lower states in our DFT code, 5 runs (246 to 248 atoms): 27 to 54 s each on one H200.", "HSE06 relaxation in our DFT code, 11 runs (246 to 248 atoms): 12 to 36 s each on one H200.", "HSE06 relaxation in our DFT code, 6 runs (246 to 250 atoms): 14 to 21 s each on one H100.", "HSE06 single point with a search for lower states in our DFT code, 6 runs (246 to 250 atoms): 27 to 37 s each on one H100.", "HISS single point with a search for lower states in our DFT code, 5 runs (246 to 247 atoms): 40 to 66 s each on one H200.", "HISS single point with a search for lower states in our DFT code, 3 runs (246 to 250 atoms): 44 to 53 s each on one H100.", "TASK single point with a search for lower states in our DFT code, 7 runs (246 to 247 atoms): 69 to 398 s each on 16 vCPUs (AMD EPYC, Intel Xeon).", "r²SCAN relaxation in our DFT code, 12 runs (250 atoms): 10 to 23 s each on one H100.", "r²SCAN single point with a search for lower states in our DFT code (250 atoms): 10 s on one H100.", "r²SCAN displacements of hydrogen in our DFT code (250 atoms): 1,090 s on 16 vCPUs (Intel Xeon Platinum 8375C)."]}